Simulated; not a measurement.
{"material": "amorphous Si₆₄Zn₂₄Ti₁₂ oxide", "family": "silicate glasses and oxynitrides", "design": {"base": "Si", "second": "Ti", "second_percent": 12, "third": "Zn", "third_percent": 24, "fourth": null, "fourth_percent": 0, "nitrogen": 0}, "nominal_atomic_percent": {"O": 63.77, "Si": 23.19, "Ti": 4.35, "Zn": 8.7}, "method": "One cell of this glass, which learned potentials quenched from the melt and DFT then relaxed. One cell's values scatter about the glass's. Springs kept the hot anions from pairing. So fast a quench leaves more disorder than a real glass has, and the composition may really crystallise or unmix. VASP then calculated the cells in r²SCAN+rVV10 at one k-point, without spin. A learned potential proposes how the ions follow a strain or a field, and directions in which it slides are pinned. That can leave one cell's modulus a fifth too high. The moduli are Voigt's averages, an upper bound. Neighbours are counted within 1.32 times the cation's usual distance to its three nearest anions, and their means are over the cations. The mean bond length averages each kind of bond's median. The formation energy is from the elements' crystals and molecules, with no correction. The electrons' responses are plain r²SCAN's. The spectrum is of independent electrons on a finer mesh, with the empty bands raised by HSE06's shift. Tauc's line is fitted where α is 30,000 to 200,000 per cm, and no gap is given where it ends well below the cells' lowest transitions. The index is at 633 nm, from ε∞ in a finite field, with that spectrum's dispersion.", "check_against_measurements": {"summary": "Against measurements on dense films and bulk glasses of oxides and oxynitrides, this method's mean error, and its root-mean-square error in a change, were: density 1% low and 5% (45 cases); Young's modulus 18% low and 21% (29 cases); index 1% high and 3% (34 cases); dielectric constant κ 3% low and 37% (76 cases); Tauc gap 13% low and 23% (31 cases, and 1 with no value). Over amorphous materials of all sorts, they were 1% high and 2% for 50 bond lengths, and 1% high and 13% for 53 coordination numbers. No formation energy or thermal conductivity was compared.", "properties": {"density": {"bar": "met", "least_change_taken_as_resolved": "12%"}, "Young's modulus": {"bar": "missed, with an error in a change of 21% (23% among films), against a bar of 11% and 64% for predicting no change", "least_change_taken_as_resolved": "26%"}, "refractive index": {"bar": "missed, with an error in a change of 4.1% among films, against a bar of 3.5% and 19% for predicting no change", "least_change_taken_as_resolved": "7%"}, "dielectric constant κ": {"bar": "missed, with an error in a change of 37% (45% among films), against a bar of 15% and 90% for predicting no change", "least_change_taken_as_resolved": "57%"}, "Tauc gap": {"bar": "missed, with an error in a change of 23%, against a bar of 9% and 39% for predicting no change", "least_change_taken_as_resolved": "26%"}, "mean bond length": {"bar": "missed, with an error in a change of 2.7% among films, against a bar of 2% and 22% for predicting no change", "least_change_taken_as_resolved": "4%"}, "mean coordination number": {"bar": "missed, with an error in a change of 13% (15% among films), against a bar of 10% and 69% for predicting no change", "least_change_taken_as_resolved": "17%"}}}, "atoms_in_the_cell": {"O": 63, "Si": 23, "Ti": 4, "Zn": 9}, "density_g_per_cm3": 2.995, "youngs_modulus_gpa": 71.524, "mean_coordination": 4.056, "mean_bond_length_angstrom": 1.737, "formation_energy_ev_per_atom": -2.748, "static_dielectric_constant": 6.616, "refractive_index": 1.637, "tauc_gap_ev": 5.216, "bulk_modulus_gpa": 57.031, "shear_modulus_gpa": 27.702, "electronic_dielectric_constant": 2.627, "hse06_gap_between_levels_at_gamma_ev": 5.145, "failures": [], "structure_from_the_learned_potential": {"cubic_cell_side_angstrom": 11.095, "positions_angstrom": {"O": [[3.524, 6.371, 0.887], [9.349, 6.418, 2.482], [2.604, 7.193, 9.676], [9.344, 8.666, 8.778], [6.563, 8.321, 9.47], [9.296, 2.503, 9.056], [6.63, 9.764, 7.074], [1.376, 0.034, 1.062], [2.852, 2.224, 1.72], [4.046, 9.151, 8.745], [7.897, 0.988, 3.612], [8.046, 0.269, 9.887], [3.428, 3.412, 4.48], [1.325, 9.401, 9.022], [7.313, 5.208, 3.686], [4.792, 4.386, 1.819], [2.622, 7.715, 4.386], [2.829, 5.425, 6.173], [10.616, 6.681, 7.486], [5.85, 5.606, 10.834], [2.679, 3.049, 7.109], [2.485, 7.748, 7.17], [1.184, 4.588, 8.738], [9.24, 1.764, 0.46], [8.923, 4.127, 6.962], [0.908, 6.319, 0.363], [0.92, 9.195, 2.911], [5.239, 7.038, 6.97], [5.534, 2.057, 3.036], [7.907, 4.76, 9.394], [7.921, 7.112, 7.34], [5.876, 6.762, 2.158], [0.145, 3.431, 0.842], [6.251, 2.101, 10.833], [0.319, 3.815, 6.359], [5.15, 9.398, 2.826], [6.934, 2.804, 8.041], [10.325, 1.759, 2.811], [3.0, 10.307, 4.085], [4.682, 8.971, 5.524], [0.875, 9.348, 5.447], [6.668, 2.228, 5.489], [5.008, 3.874, 6.6], [10.761, 10.906, 7.048], [6.916, 7.678, 4.561], [8.884, 3.82, 2.091], [9.605, 2.189, 5.306], [5.507, 0.1, 4.676], [0.763, 1.989, 8.354], [2.213, 8.635, 0.744], [9.763, 4.685, 4.472], [4.878, 8.865, 0.253], [5.625, 10.803, 9.7], [4.853, 6.106, 4.479], [2.745, 1.308, 10.259], [10.739, 9.001, 0.728], [9.976, 10.82, 4.507], [10.634, 0.215, 9.768], [4.953, 1.316, 7.361], [9.49, 8.777, 6.148], [6.535, 10.802, 0.992], [2.608, 0.031, 7.493], [3.962, 0.014, 1.193]], "Si": [[6.61, 0.578, 10.704], [1.043, 9.584, 1.355], [6.261, 6.449, 3.718], [8.852, 5.071, 3.159], [9.456, 1.178, 4.046], [1.868, 9.12, 4.218], [2.714, 0.939, 0.713], [9.909, 3.715, 5.742], [1.162, 3.355, 7.672], [4.579, 9.953, 4.23], [5.885, 2.533, 6.859], [9.424, 1.222, 10.052], [5.128, 10.039, 1.357], [5.273, 9.196, 9.822], [2.316, 7.128, 0.176], [6.431, 1.342, 4.167], [10.522, 9.966, 5.758], [9.992, 2.739, 1.539], [2.565, 8.426, 8.614], [5.028, 5.845, 1.127], [9.453, 7.725, 7.417], [8.316, 3.586, 8.343], [3.504, 3.958, 6.0]], "Ti": [[3.794, 7.03, 5.683], [6.558, 8.056, 6.334], [0.992, 0.154, 8.233], [4.061, 3.055, 2.779]], "Zn": [[1.29, 6.162, 7.364], [7.767, 9.766, 8.605], [10.649, 9.34, 9.948], [6.619, 3.88, 10.71], [4.727, 10.48, 7.066], [0.702, 4.528, 10.585], [10.558, 7.142, 1.379], [6.987, 6.472, 9.179], [3.478, 1.499, 8.565]]}}, "structure_relaxed_by_dft": {"cubic_cell_side_angstrom": 11.05, "positions_angstrom": {"O": [[3.497, 6.358, 0.908], [9.283, 6.396, 2.478], [2.607, 7.16, 9.634], [9.305, 8.618, 8.732], [6.55, 8.309, 9.41], [9.291, 2.502, 9.04], [6.618, 9.74, 7.029], [1.349, 0.061, 1.058], [2.826, 2.228, 1.74], [4.034, 9.117, 8.69], [7.876, 0.985, 3.58], [8.008, 0.281, 9.837], [3.437, 3.375, 4.474], [1.322, 9.364, 8.983], [7.267, 5.162, 3.688], [4.799, 4.373, 1.791], [2.613, 7.686, 4.342], [2.819, 5.399, 6.146], [10.571, 6.626, 7.453], [5.806, 5.614, 10.754], [2.69, 3.024, 7.095], [2.472, 7.719, 7.119], [1.187, 4.571, 8.698], [9.203, 1.727, 0.481], [8.905, 4.118, 6.943], [0.884, 6.31, 0.356], [0.896, 9.168, 2.904], [5.213, 7.008, 6.939], [5.519, 2.04, 2.993], [7.902, 4.752, 9.384], [7.872, 7.042, 7.317], [5.879, 6.748, 2.134], [0.141, 3.418, 0.826], [6.223, 2.108, 10.82], [0.343, 3.789, 6.32], [5.106, 9.332, 2.82], [6.928, 2.792, 8.025], [10.318, 1.754, 2.814], [2.972, 10.288, 4.086], [4.651, 8.933, 5.512], [0.861, 9.292, 5.444], [6.648, 2.233, 5.458], [5.011, 3.885, 6.598], [10.666, 10.85, 7.025], [6.893, 7.647, 4.542], [8.838, 3.789, 2.087], [9.569, 2.159, 5.302], [5.492, 0.098, 4.647], [0.762, 1.967, 8.326], [2.19, 8.624, 0.735], [9.733, 4.658, 4.451], [4.849, 8.814, 0.243], [5.581, 10.779, 9.666], [4.819, 6.078, 4.44], [2.751, 1.334, 10.229], [10.668, 8.979, 0.727], [9.931, 10.748, 4.473], [10.605, 0.201, 9.733], [4.945, 1.315, 7.325], [9.424, 8.704, 6.105], [6.509, 10.745, 0.995], [2.595, 0.028, 7.452], [3.932, 0.006, 1.205]], "Si": [[6.577, 0.586, 10.671], [1.015, 9.566, 1.349], [6.234, 6.42, 3.699], [8.806, 5.039, 3.153], [9.431, 1.163, 4.029], [1.849, 9.09, 4.205], [2.699, 0.949, 0.724], [9.879, 3.69, 5.722], [1.169, 3.329, 7.644], [4.549, 9.915, 4.215], [5.881, 2.533, 6.838], [9.398, 1.212, 10.022], [5.1, 9.982, 1.353], [5.254, 9.166, 9.773], [2.298, 7.11, 0.178], [6.413, 1.341, 4.138], [10.455, 9.901, 5.735], [9.957, 2.718, 1.541], [2.559, 8.389, 8.567], [5.009, 5.842, 1.11], [9.4, 7.662, 7.386], [8.306, 3.581, 8.329], [3.51, 3.937, 5.986]], "Ti": [[3.775, 7.009, 5.648], [6.54, 8.023, 6.314], [0.972, 0.14, 8.179], [4.057, 3.055, 2.768]], "Zn": [[1.288, 6.119, 7.308], [7.763, 9.768, 8.551], [10.608, 9.279, 9.902], [6.576, 3.88, 10.655], [4.702, 10.437, 7.035], [0.693, 4.519, 10.531], [10.5, 7.136, 1.393], [6.947, 6.452, 9.146], [3.479, 1.491, 8.535]]}}, "run_times": ["melt and quench on the learned potential PET-MAD-S 1.6, 6 runs (99 to 100 atoms): 3,544 to 7,157 s each on 4 vCPUs (AMD EPYC, Intel Xeon).", "r²SCAN+rVV10 relaxation in VASP, 6 runs (99 to 100 atoms): 539 to 3,194 s each on 16 vCPUs (AMD EPYC, Intel Xeon).", "r²SCAN response to a field in VASP, 4 runs (99 to 100 atoms): 961 to 3,193 s each on 16 vCPUs (AMD EPYC, Intel Xeon).", "r²SCAN response to a field in VASP (again, by damped steps, as the Born charges had missed their sum rule), 3 runs (99 to 100 atoms): 1,521 to 2,848 s each on 16 vCPUs (AMD EPYC, Intel Xeon).", "r²SCAN+rVV10 force constants in VASP, 4 runs (99 to 100 atoms): 1,146 to 1,745 s each on 16 vCPUs (AMD EPYC, Intel Xeon).", "r²SCAN+rVV10 elastic constants in VASP, 6 runs (99 to 100 atoms): 1,528 to 2,615 s each on 16 vCPUs (AMD EPYC, Intel Xeon).", "HSE06 levels in VASP, 4 runs (99 to 100 atoms): 159 to 283 s each on 16 vCPUs (AMD EPYC, Intel Xeon).", "r²SCAN optical spectrum in VASP, 4 runs (99 to 100 atoms): 460 to 799 s each on 16 vCPUs (AMD EPYC, Intel Xeon)."]}